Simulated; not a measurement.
{"series": "Cs through openings in monolayer 1T-HfS₂", "what_changes": "the opening", "about": "These values are gathered from the members' own records, and the series may have further members that aren't given here. A pair of members is compared in the methods that have both. The methods disagree on it if two put it in opposite orders, each by more than any stated margin, and it's otherwise too close to tell if one is within that margin. Signs are counted likewise. A percentage is null where the mean size is within the margin. Agreement between methods doesn't show that they're right.", "quantities": [{"quantity": "the barrier for one neutral atom to pass through, from where it lands on the upper face (0 where it falls into the opening; a low one can hide a deep trap, as it leaves out the energy to get away), in eV", "methods_and_checks": ["Plane-wave PAW DFT in our DFT code, on a neutral, free-standing sheet. r²SCAN+rVV10 (in TaS₂ and NbS₂, rev-vdW-DF2) relaxed the minima and paths, which the learned potential PET-MAD-S 1.6 proposed, and the other functionals are single points at its structures. The barriers are unchecked, as we found no measured one for a metal's passage through a known opening. Against related measurements, mostly on supported sheets or bulk crystals, r²SCAN+rVV10 missed two of our marks. Taking a top under the free atom's energy plus 0.3 eV as passable, it gave 4 of 5 reported outcomes (3 of them inferred with DFT's help), but not the only one that was blocked, Au at bilayer silica. For K on graphene it gave a binding 46% (0.46 eV) stronger, and a height just over 7% lower, than those on graphite, against marks of 25% and 7%. It met our marks on 6 bond lengths in graphene's holes (1.2% off on average; 4 are EXAFS fits of N-doped carbon powders) and on adatoms' sites and magnetism (5 of 6 right, but not Co's site). The search can miss a lower path or minimum. A second one, with other random starts and twice the effort, moved 5 of 58 random cases' barriers by over 0.1 eV: one down by 0.4 eV (53%), and four up by 8 to 14%. Another learned potential led DFT to a barrier over 0.1 eV lower in 2 of 27 (by 4 to 5%), and to such a deeper minimum in 1 of 28 (by 7% of its binding). Cells about twice as large moved 10 barriers by 0.05 eV on average (1.5% of their mean, but 45% of the smallest), and their binding energies by up to 7%, though the cases that depend most on the k-mesh weren't among them. In 4 cases VASP, on the same structures, differed by up to 0.02 eV in the barrier (at most 8%) and up to 0.13 eV in the binding energy (29% of that one)."], "members": [{"member": "no defect", "note": "The finer k-mesh moved r²SCAN+rVV10's barrier from 8.16 to 8.71 eV, so it probably depends on the cell's size too. On that mesh the guest leaves a band partly filled, which at this coverage costs an energy that a lone atom wouldn't pay.", "r²SCAN+rVV10": 8.71, "HSE06+rVV10": 8.66, "rev-vdW-DF2": 7.94, "RPBE": 7.79}, {"member": "one S vacancy in the upper face", "note": "The finer k-mesh moved r²SCAN+rVV10's barrier from 6.03 to 6.29 eV, so it probably depends on the cell's size too. On that mesh the guest leaves a band partly filled, which at this coverage costs an energy that a lone atom wouldn't pay.", "r²SCAN+rVV10": 6.29, "HSE06+rVV10": 6.04, "rev-vdW-DF2": 5.74, "RPBE": 6.18}, {"member": "two S vacancies, one in each face and as close as they can be", "r²SCAN+rVV10": 3.84, "HSE06+rVV10": 3.73, "rev-vdW-DF2": 3.45, "RPBE": 3.95}], "agreement": {"margin": 0.1, "all methods": {"on_each_member's_sign": {"agree": 3, "disagree": 0}, "on_each_pair's_order": {"agree": 3, "disagree": 0}}, "HSE06+rVV10 against r²SCAN+rVV10": {"on_each_member's_sign": {"agree": 3, "disagree": 0}, "on_each_pair's_order": {"agree": 3, "disagree": 0}, "mean_difference": -0.137, "mean_absolute_difference_as_percent_of_the_mean_size": 2.2, "mean_absolute_difference_in_changes_between_members_as_percent_of_their_mean_size": 4.1}, "rev-vdW-DF2 against r²SCAN+rVV10": {"on_each_member's_sign": {"agree": 3, "disagree": 0}, "on_each_pair's_order": {"agree": 3, "disagree": 0}, "mean_difference": -0.57, "mean_absolute_difference_as_percent_of_the_mean_size": 9.1, "mean_absolute_difference_in_changes_between_members_as_percent_of_their_mean_size": 7.8}, "RPBE against r²SCAN+rVV10": {"on_each_member's_sign": {"agree": 3, "disagree": 0}, "on_each_pair's_order": {"agree": 3, "disagree": 0}, "mean_difference": -0.307, "mean_absolute_difference_as_percent_of_the_mean_size": 6.1, "mean_absolute_difference_in_changes_between_members_as_percent_of_their_mean_size": 21.1}}}, {"quantity": "the atom's binding energy in the deepest minimum that was found at the opening with the sheet's atoms in their places, from the free atom (positive where it binds), in eV", "methods_and_checks": ["Plane-wave PAW DFT in our DFT code, on a neutral, free-standing sheet. r²SCAN+rVV10 (in TaS₂ and NbS₂, rev-vdW-DF2) relaxed the minima and paths, which the learned potential PET-MAD-S 1.6 proposed, and the other functionals are single points at its structures. The barriers are unchecked, as we found no measured one for a metal's passage through a known opening. Against related measurements, mostly on supported sheets or bulk crystals, r²SCAN+rVV10 missed two of our marks. Taking a top under the free atom's energy plus 0.3 eV as passable, it gave 4 of 5 reported outcomes (3 of them inferred with DFT's help), but not the only one that was blocked, Au at bilayer silica. For K on graphene it gave a binding 46% (0.46 eV) stronger, and a height just over 7% lower, than those on graphite, against marks of 25% and 7%. It met our marks on 6 bond lengths in graphene's holes (1.2% off on average; 4 are EXAFS fits of N-doped carbon powders) and on adatoms' sites and magnetism (5 of 6 right, but not Co's site). The search can miss a lower path or minimum. A second one, with other random starts and twice the effort, moved 5 of 58 random cases' barriers by over 0.1 eV: one down by 0.4 eV (53%), and four up by 8 to 14%. Another learned potential led DFT to a barrier over 0.1 eV lower in 2 of 27 (by 4 to 5%), and to such a deeper minimum in 1 of 28 (by 7% of its binding). Cells about twice as large moved 10 barriers by 0.05 eV on average (1.5% of their mean, but 45% of the smallest), and their binding energies by up to 7%, though the cases that depend most on the k-mesh weren't among them. In 4 cases VASP, on the same structures, differed by up to 0.02 eV in the barrier (at most 8%) and up to 0.13 eV in the binding energy (29% of that one)."], "members": [{"member": "no defect", "note": "The finer k-mesh moved r²SCAN+rVV10's barrier from 8.16 to 8.71 eV, so it probably depends on the cell's size too. On that mesh the guest leaves a band partly filled, which at this coverage costs an energy that a lone atom wouldn't pay.", "r²SCAN+rVV10": 3.0, "HSE06+rVV10": 2.89, "rev-vdW-DF2": 2.85, "RPBE": 2.47}, {"member": "one S vacancy in the upper face", "note": "The finer k-mesh moved r²SCAN+rVV10's barrier from 6.03 to 6.29 eV, so it probably depends on the cell's size too. On that mesh the guest leaves a band partly filled, which at this coverage costs an energy that a lone atom wouldn't pay.", "r²SCAN+rVV10": 2.89, "HSE06+rVV10": 2.83, "rev-vdW-DF2": 2.63, "RPBE": 2.28}, {"member": "two S vacancies, one in each face and as close as they can be", "r²SCAN+rVV10": 2.88, "HSE06+rVV10": 2.85, "rev-vdW-DF2": 2.66, "RPBE": 2.28}], "agreement": {"margin": 0.1, "all methods": {"on_each_member's_sign": {"agree": 3, "disagree": 0}, "on_each_pair's_order": {"agree": 0, "disagree": 0, "too_close_to_tell": 3}}, "HSE06+rVV10 against r²SCAN+rVV10": {"on_each_member's_sign": {"agree": 3, "disagree": 0}, "on_each_pair's_order": {"agree": 0, "disagree": 0, "too_close_to_tell": 3}, "mean_difference": -0.0667, "mean_absolute_difference_as_percent_of_the_mean_size": 2.3, "mean_absolute_difference_in_changes_between_members_as_percent_of_their_mean_size": null}, "rev-vdW-DF2 against r²SCAN+rVV10": {"on_each_member's_sign": {"agree": 3, "disagree": 0}, "on_each_pair's_order": {"agree": 2, "disagree": 0, "too_close_to_tell": 1}, "mean_difference": -0.21, "mean_absolute_difference_as_percent_of_the_mean_size": 7.2, "mean_absolute_difference_in_changes_between_members_as_percent_of_their_mean_size": null}, "RPBE against r²SCAN+rVV10": {"on_each_member's_sign": {"agree": 3, "disagree": 0}, "on_each_pair's_order": {"agree": 2, "disagree": 0, "too_close_to_tell": 1}, "mean_difference": -0.58, "mean_absolute_difference_as_percent_of_the_mean_size": 19.8, "mean_absolute_difference_in_changes_between_members_as_percent_of_their_mean_size": null}}}]}